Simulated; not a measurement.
{"formula": "Sc2PdGe2", "space_group": "C2/m", "property": "electric field gradients and quadrupole couplings", "method": {"name": "r²SCAN", "program": "our DFT code", "known_error": "In our tests on 74 crystals, none a known magnet or with a U, 83 quadrupole couplings lay typically 10% from the measured ones, but small ones can be far off, and in four salts with nearly degenerate d orbitals Fe's Mössbauer splittings were mostly 1.6 to 3 times too large."}, "notes": ["The gradients are for atoms at rest. Vzz is the tensor's principal value of largest size. A coupling is the size of eQVzz/h, for the isotope's tabulated quadrupole moment Q (Stone, IAEA, INDC(NDS)-0833, 2021). A site's number counts its element's sites in the structure's order.", "The gradient at Pd is what is left of large parts that cancel. In our repeats of gradients over 0.3 × 10²¹ V/m² that passed our other checks, our DFT code's and VASP's sizes differed by over a quarter at 3 of 36 sites of Pd and 12 of 55 of Pt.", "The gradients are those of the magnetic state, whose order, uneven filling of the orbitals or slight distortion can give a site a gradient or an asymmetry that the structure's symmetry forbids. Where it makes a site's atoms differ, the largest is given. An NQR line leaves out the hyperfine field of that order, which would split it."], "caution": "Some of these results are doubtful; see the notes after them.", "values": {"sites": {"Sc1": {"Vzz_1e21_V_per_m2": 1.22, "asymmetry": 0.21, "Vzz_axis": "towards a neighbouring Pd", "isotope": "45Sc", "quadrupole_coupling_size_MHz": 6.51, "highest_NQR_line_MHz": 1.39}, "Sc2": {"Vzz_1e21_V_per_m2": -2.1, "asymmetry": 0.38, "Vzz_axis": "towards a neighbouring Ge", "isotope": "45Sc", "quadrupole_coupling_size_MHz": 11.2, "highest_NQR_line_MHz": 2.36}, "Pd": {"Vzz_1e21_V_per_m2": 4.43, "asymmetry": 0.38, "isotope": "105Pd", "quadrupole_coupling_size_MHz": 70.6, "highest_NQR_line_MHz": 20.6}, "Ge1": {"Vzz_1e21_V_per_m2": -5.87, "asymmetry": 0.86, "isotope": "73Ge", "quadrupole_coupling_size_MHz": 27.8, "highest_NQR_line_MHz": 4.35}, "Ge2": {"Vzz_1e21_V_per_m2": 9.09, "asymmetry": 0.5, "isotope": "73Ge", "quadrupole_coupling_size_MHz": 43.1, "highest_NQR_line_MHz": 7.04}}}, "structure": {"cell": {"a": 10.232, "b": 4.127, "c": 9.696, "beta": 117.54}, "sites": [["Sc", "4i", 0.0019, 0, 0.3251], ["Sc", "4i", 0.1808, 0, 0.1033], ["Pd", "4i", 0.2823, 0, 0.6415], ["Ge", "4i", 0.3648, 0, 0.4228], ["Ge", "4i", 0.4676, 0, 0.1152]], "relaxed_in": "r²SCAN", "starting_structure": "a guess, made by putting other elements into a known structure and scaling its cell"}, "ground_state": {"method": "r²SCAN", "program": "our DFT code", "energy_above_hull_meV_per_atom": 24, "magnetic_order": "ferromagnetic"}, "notes_on_the_results": {"notes": ["At Pd, Ge1 and Ge2, a coarser mesh of k-points may change the gradient by up to a quarter, or by 0.04 × 10²¹ V/m² where it is small.", "Where the asymmetry is near 1, Vzz's sign and axis say little.", "The remaining notes are on the crystal's structure and ground state.", "DFT often gives a metal weak moments that the real one lacks, so this one's may not be real."]}, "run_times": {"this_property": ["Our DFT code, r²SCAN single point with electric field gradients, 2 runs (10 atoms, spin-polarised): 2.4 min (2,240 k-points) and 3.3 min (1,080 k-points) on 16 vCPUs (Intel Xeon)."]}}